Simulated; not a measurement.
{"formula": "TlCu2MoCl8", "space_group": "P-1", "property": "magnetic ground state among collinear orders", "method": {"name": "r²SCAN+U+rVV10 (U = 2.7 eV on Mo)", "program": "dft", "known_error": "On oxides and halides with a U in our tests, it told rightly whether a magnet has a net moment or is an antiferromagnet in 158 of 184, missed measured ordered moments by 0.3 μB on average, and gave an order to 10 of 11 that really have none. Its competing phases and elements may have used any of our builds. Put on one zero, their energies agreed within 0.13 meV per atom in nine of ten, but about one magnetic run in fifty ended in another state."}, "notes": ["The moments are spins alone, and a site's is that within a sphere whose radius is about 0.4 of its atom's shortest bond. That holds only a third to three quarters of a 4d or 5d ion's spin.", "A label such as Cl3 counts that element's sites, in the structure's order.", "The values with spin–orbit coupling rest on a further run, with no atom moved and the spins started along c. All the others leave it out.", "r²SCAN binds monovalent Cu in halides too weakly against divalent Cu and the metal, by 0.3 to 0.5 eV for each Cu atom in our tests against measurement. So it makes the real CuCl, CuBr and CuI unstable, and halides with less Cu too stable."], "caution": "Some of these results are doubtful; see the notes after them.", "structure": {"cell": {"a": 5.988, "b": 6.436, "c": 8.193, "alpha": 73.38, "beta": 79.71, "gamma": 84.42}, "sites": [["Tl", "1a", 0, 0, 0], ["Cu", "2i", 0.4636, 0.5316, 0.8166], ["Mo", "1g", 0, 0.5, 0.5], ["Cl", "2i", 0.08, 0.52, 0.7794], ["Cl", "2i", 0.1613, 0.8373, 0.3664], ["Cl", "2i", 0.3608, 0.3097, 0.4528], ["Cl", "2i", 0.5142, 0.7672, 0.9658]], "relaxed_in": "r²SCAN+U+rVV10 (U = 2.7 eV on Mo)", "starting_structure": "a calculated one from the Alexandria database"}, "values": {"magnetic_order": "antiferromagnetic", "kind_of_order_is_decided_in_this_method": true, "net_moment_μB_per_formula_unit": 0.0, "site_moments_μB": {"Cu": [0.34, -0.34], "Mo": [1.46, -1.46], "Cl3": [0.03, -0.03], "Cl4": [0.08, -0.08]}, "with_spin_orbit": {"sizes_of_spin_moments_μB": {"Cu": 0.33, "Mo": 1.46}}, "without_it_on_the_same_k_points": {"sizes_of_spin_moments_μB": {"Cu": 0.34, "Mo": 1.46}}, "list_of_orders": [{"order": "the ground state's order (spins opposed in none of the Mo–Mo pairs at 5.98 Å, all at 6.45 Å and none at 8.22 Å)", "energy_meV_per_magnetic_atom": -6.2}, {"order": "parallel spins on Mo with Cu opposed", "energy_meV_per_magnetic_atom": 0}, {"order": "spins opposed in all of the Mo–Mo pairs at 5.98 Å, all at 6.45 Å and all at 8.22 Å", "energy_meV_per_magnetic_atom": 9.7}, {"order": "spins opposed in all of the Mo–Mo pairs at 5.98 Å, none at 6.45 Å and all at 8.22 Å", "energy_meV_per_magnetic_atom": 16.5}]}, "ground_state": {"method": "r²SCAN+U+rVV10", "program": "dft", "energy_above_hull_meV_per_atom": 86}, "notes_on_the_results": {"notes": ["By their coarse meshes of k-points, the list's energies can be several meV off.", "Spins are parallel out to 5.99 Å, and opposed in all of the Mo–Mo pairs at 6.44 Å and in none at 8.19 Å. The spins form alternating (010) layers, 6.2 Å apart.", "This is the lowest state found from 22 collinear starts. The list's distances and energies, per Mo, are from rougher runs with fewer k-points, on the structure relaxed from parallel spins. With the two compared states relaxed and with the full k-points, this state lies 7.9 meV per Mo below the state whose large Mo spins are parallel. The list leaves out further states, from +18.3 up.", "The electrons with a U may settle in several states, and this is the lowest that a search found in this cell. A run that starts from free atoms' orbitals, with high parallel spins, ends instead in another insulating state. That lies 4 meV per atom above the lowest state that a search of the orbitals finds, with both on a starting guess that a learned potential had relaxed and DFT hadn't.", "The gap in r²SCAN+U+rVV10 may be too narrow, but a U on Mo or W can also open a gap in a crystal that is really a metal."]}}